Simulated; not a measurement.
{"formula": "VO", "space_group": "Pmmn", "property": "Bader charges", "method": {"name": "r²SCAN+U (U = 1 eV on V), with Bader's analysis of the density", "program": "our DFT code", "known_error": "In our tests on over 100 crystals, our DFT code's and VASP's mean charges of an element differed by 0.01 e in the median, and by about 0.3 e at most, in perchlorates, where our DFT code's match a calculation with all the electrons."}, "notes": ["A Bader charge is not an oxidation state: in a salt it's usually smaller, and in an alloy it also counts how the atoms share the space.", "Our own script averages the atoms' charges, and gives any maximum of the density on a bond between two like atoms of a non-metal or metalloid to those atoms.", "The remaining notes are on the crystal's structure and ground state.", "In our tests on oxides, the gap in r²SCAN with a U missed measured ones by 0.5 eV on average, and was about as often too wide as too narrow.", "r²SCAN+U can choose the wrong magnetic order, or give one to a crystal that really has none."], "caution": "The crystal's structure or ground state is in some doubt; see the notes after the results.", "values": {"mean_charges_e": {"V": 1.47, "O": -1.47}, "mean_basin_volumes_Å3": {"V": 9.3, "O": 10.7}}, "structure": {"origin_choice": 2, "cell": {"a": 3.149, "b": 4.299, "c": 2.958}, "sites": [["V", "2a", 0.25, 0.25, 0.2146], ["O", "2b", 0.25, 0.75, 0.2818]], "relaxed_in": "r²SCAN+U (U = 1 eV on V)", "starting_structure": "a calculated one from the Materials Project"}, "ground_state": {"method": "r²SCAN+U", "program": "our DFT code", "energy_above_hull_meV_per_atom": 0, "magnetic_order": "antiferromagnetic"}, "notes_on_the_results": {"notes": ["The remaining notes are on the crystal's structure and ground state.", "The crystal's relaxation began in space group P4/nmm with 4 atoms in the primitive cell, and didn't keep that symmetry.", "The lowest calculated mixture of competing phases rests on the fitted energy of V, with which that metal's compounds are usually off by 0.1 eV for each of its atoms, and seldom by over 0.3. Alloys and other metal-rich compounds of V are left out in r²SCAN+U, and one of them might lower the mixture."]}, "run_times": {"this_property": ["Our DFT code, r²SCAN+U single point with Bader charges (8 atoms, 432 k-points, spin-polarised): 34 s on 4 vCPUs (AMD EPYC)."]}}